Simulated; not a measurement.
{"formula": "Cs6Br5Cl", "space_group": "C2/m", "property": "refractive index and optical absorption", "method": {"name": "r²SCAN+rVV10 by independent particles, moved to HSE06's gap, without excitons, local fields, phonons or spin–orbit coupling", "program": "dft", "known_error": "In our tests on 54 crystals with direct gaps over 1.2 eV, it missed the refractive index measured below the gap by 3% on average, while Abbe numbers were about a quarter too high, and absorption near the edge was often only half the measured."}, "notes": ["The onsets rest on HSE06's gap, which is too narrow in such halides, and leave out excitons, which lower a real edge and so take back part of that error. In our tests on five, that gap lay from 1.5 eV under the measured edge of absorption to 0.3 above it.", "The remaining notes are on the crystal's structure and ground state.", "The gap of a halide in r²SCAN+rVV10 is typically 25 to 35% too narrow, by our tests."], "caution": "Some of these results are doubtful; see the notes after them.", "structure": {"cell": {"a": 8.786, "b": 15.216, "c": 8.783, "beta": 109.5}, "sites": [["Cs", "4i", 0.2572, 0, 0.747], ["Cs", "8j", 0.2443, 0.3372, 0.7451], ["Br", "2a", 0, 0, 0], ["Br", "4g", 0, 0.3302, 0], ["Br", "4h", 0, 0.1659, 0.5], ["Cl", "2d", 0, 0.5, 0.5]], "relaxed_in": "r²SCAN+rVV10", "starting_structure": "a calculated one from the Alexandria database"}, "values": {"refractive_index_at_long_wavelengths": 1.61, "electronic_permittivity": 2.6, "refractive_index_at_589_nm": 1.64, "birefringence_at_long_wavelengths": 0.0, "birefringence_at_589_nm": 0.0, "abbe_number": 39, "onset_of_direct_absorption_at_1_per_μm_eV": 5.63, "onset_above_band_gap_eV": 0.03, "onset_of_direct_absorption_at_10_per_μm_eV": 6.15, "direct_absorption_at_589_nm_per_μm": 0, "efficiency_of_an_ideal_solar_cell_0.5_μm_thick_by_direct_absorption_percent": 0.0}, "ground_state": {"method": "r²SCAN+rVV10", "program": "dft", "energy_above_hull_meV_per_atom": 43, "magnetic_order": "none"}, "notes_on_the_results": {"notes": ["Every transition is moved up by 0.70 eV, which makes the least direct gap 5.61 eV, as in HSE06. That is also its band gap.", "The transition across r²SCAN+rVV10's least direct gap, at Γ, is allowed: its Kane energy 2|p|²/m is 5.48 eV, as a mean over polarisations. That is summed over the 3 transitions within about 0.03 eV of the lowest.", "The polarisations' onsets lie close together: their spread, from where one reaches 1 per μm to where all do, is 0.01 eV.", "Up to 13 eV, the mean ε₂, smoothed by 0.1 eV, has peaks of 2.9 at 8.0 eV, 3.7 at 9.3 eV and 3.3 at 10.2 eV.", "Spin–orbit coupling, which is left out, narrows the least direct gap by 0.17 eV, and may move the onsets by as much."]}, "run_times": {"this_property": ["HSE06 single point with band energies (12 atoms, 12 k-points, bands at 5 k-points): 27 s on 16 vCPUs (Intel Xeon).", "r²SCAN+rVV10 single point with independent-particle optics (12 atoms, 36 k-points, 139 bands, k·p interpolation between the k-points): 2.5 min on 4 vCPUs (Intel Xeon).", "r²SCAN+rVV10 single point with independent-particle optics (12 atoms, 36 k-points, 1 k-point for the optics, 47 empty bands): 70 s on 4 vCPUs (Intel Xeon).", "Together these used 22 vCPU-minutes."]}}